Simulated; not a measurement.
{"formula": "NaPbMoF6", "space_group": "P-31c", "property": "electric field gradients and quadrupole couplings", "method": {"name": "r²SCAN+U (U = 2.7 eV on Mo)", "program": "dft", "known_error": "In our tests on 74 crystals, none a known magnet or with a U, 83 quadrupole couplings lay typically 10% from the measured ones, but small ones can be far off, and in four salts with nearly degenerate d orbitals Fe's Mössbauer splittings were mostly 1.6 to 3 times too large."}, "notes": ["The gradients are for atoms at rest. Vzz is the tensor's principal value of largest size. A coupling is the size of eQVzz/h, for the isotope's tabulated quadrupole moment Q (Stone, IAEA, INDC(NDS)-0833, 2021).", "Spin–orbit coupling is left out, which can move the gradients at and beside Pb. In our tests it moved some heavy elements' by next to nothing, and Bi's in Bi₂Se₃ by over half.", "We haven't compared a gradient at Pb with measurement, so the known error doesn't cover it.", "The gradients are those of the magnetic state, whose order, uneven filling of the orbitals or slight distortion can give a site a gradient or an asymmetry that the structure's symmetry forbids. Where it makes a site's atoms differ, the largest is given. An NQR line leaves out the hyperfine field of that order, which would split it.", "The remaining notes are on the crystal's structure and ground state.", "The gap in r²SCAN+U may be too narrow, but a U on Mo or W can also open a gap in a crystal that is really a metal.", "r²SCAN+U can choose the wrong magnetic order, or give one to a crystal that really has none."], "caution": "The crystal's structure or ground state is in some doubt; see the notes after the results.", "values": {"sites": {"Na": {"Vzz_1e21_V_per_m2": 0.45, "asymmetry": 0.0, "Vzz_axis": "along c", "isotope": "23Na", "quadrupole_coupling_size_MHz": 1.13, "highest_NQR_line_MHz": 0.565}, "Pb": {"Vzz_1e21_V_per_m2": -0.9, "asymmetry": 0.0}, "Mo": {"Vzz_1e21_V_per_m2": 1.19, "asymmetry": 0.0, "isotope": "95Mo", "quadrupole_coupling_size_MHz": 0.631, "highest_NQR_line_MHz": 0.189}, "F": {"Vzz_1e21_V_per_m2": 7.65, "asymmetry": 0.4}}}, "structure": {"cell": {"a": 5.721, "c": 10.18}, "sites": [["Na", "2c", "1/3", "2/3", 0.25], ["Pb", "2b", 0, 0, 0], ["Mo", "2d", "2/3", "1/3", 0.25], ["F", "12i", 0.027, 0.367, 0.639]], "relaxed_in": "r²SCAN+U (U = 2.7 eV on Mo)", "starting_structure": "a calculated one from the Alexandria database"}, "ground_state": {"method": "r²SCAN+U", "program": "dft", "energy_above_hull_meV_per_atom": 7, "magnetic_order": "ferromagnetic", "kind_of_order_is_decided_in_this_method": false}, "notes_on_the_results": {"notes": ["The remaining notes are on the crystal's structure and ground state.", "The magnetic order is undecided, since the lowest states are too close to rank with confidence.", "The gap depends on the order: in r²SCAN+U and on the same k-points, another state, with opposed spins and no net moment, has a gap that is 0.22 eV wider."]}, "run_times": {"this_property": ["r²SCAN+U single point with electric field gradients (18 atoms, 196 k-points, spin-polarised): 21 s on 16 vCPUs (Intel Xeon)."]}}